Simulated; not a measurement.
{"formula": "PbB4O7", "space_group": "Pmn2_1", "property": "large polarons", "method": {"name": "r²SCAN, by Fröhlich's model and Feynman's solution of it, from the band masses, the Born charges and the vibrations at Γ", "program": "dft", "known_error": "In our tests on six simple semiconductors and halides, the electrons' coupling lay within 20% of the value that follows from measurements in five (listed by Devreese, arXiv:cond-mat/0004497) and was half of it in CuCl (whose measured phonon we took from memory), and holes, edges of d or f bands and compounds of Pb, Bi or Po weren't tested."}, "notes": ["Spin–orbit coupling is left out. Where an edge is made of the levels of Pb, other than s levels, it can change that carrier's mass severalfold, and the other values change with the mass.", "Masses are in electron masses, at the polar phonons' energy from each band edge, and α is the Fröhlich coupling. The model leaves out short-range forces, which can trap a carrier whatever its α.", "Here k is in the reciprocal vectors of the cell that is given.", "The remaining notes are on the crystal's structure and ground state.", "The gap in r²SCAN is typically 20 to 30% too narrow, by our tests.", "With spin–orbit coupling a gap in r²SCAN is usually too narrow, so it needn't be nearer the real one than the gap without."], "caution": "Some of these results are doubtful; see the notes after them.", "values": {"electron_frohlich_coupling": 2.88, "electron_polaron_binding_meV": 176, "electron_polaron_mass_m_e": 1.2, "hole_frohlich_coupling": 4.87, "hole_polaron_binding_meV": 307, "hole_polaron_mass_m_e": 6.9, "mean_longitudinal_polar_phonon_meV": 59}, "structure": {"cell": {"a": 10.858, "b": 4.46, "c": 4.249}, "sites": [["Pb", "2a", 0, 0.1962, 0], ["B", "4b", 0.1221, 0.6741, 0.4926], ["B", "4b", 0.2485, 0.8233, 0.9653], ["O", "2a", 0, 0.7641, 0.3852], ["O", "4b", 0.1367, 0.7304, 0.8245], ["O", "4b", 0.1446, 0.3609, 0.419], ["O", "4b", 0.2194, 0.872, 0.3197]], "relaxed_in": "r²SCAN", "starting_structure": "a measured one from the Crystallography Open Database"}, "ground_state": {"method": "r²SCAN", "program": "dft", "energy_above_hull_meV_per_atom": 0, "magnetic_order": "none"}, "notes_on_the_results": {"notes": ["ε∞ is 3.70 and ε₀ is 16.1, and 1/ε∞ − 1/ε₀, as a mean over directions, is 0.207. The longitudinal polar modes that screen most lie between 18 and 159 meV. One mean stands for them only roughly.", "Electrons, at Γ: the conductivity mass is 0.65, and α uses ⟨√m⟩² = 0.65. Summed over the polar modes, α is 2.88, and with a mean phonon of 59 meV the length √(ħ/2mω) is 10.0 Å. The polaron is bound by 176 meV, and its mass is 1.2.", "Holes, at the zone-boundary point k = (0, 0.5, 0): the conductivity mass is 1.8, and α uses ⟨√m⟩² = 1.9. Summed over the polar modes, α is 4.87, and with a mean phonon of 59 meV the length √(ħ/2mω) is 5.9 Å. The polaron is bound by 307 meV, and its mass is 6.9. So heavy a carrier, with so short a length, may really be a small polaron, which this model doesn't describe."]}, "run_times": {"this_property": ["r²SCAN DFPT Γ-point phonons, permittivity and Born charges with their ground state (24 atoms, 60 k-points, further k-points of its own for the field's response): 50 s on 16 vCPUs (AMD EPYC).", "r²SCAN single point with band energies, 2 runs (24 atoms, 60 k-points, bands at 56 k-points): 11 to 14 s each on 16 vCPUs (AMD EPYC).", "Together these used 20 vCPU-minutes."]}}